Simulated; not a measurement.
{"formula": "CuMn2(AsO4)2", "space_group": "P-1", "property": "magnetic ground state among collinear orders", "method": {"name": "r²SCAN+U (U = 3 eV on Cu and 1.7 eV on Mn)", "program": "dft", "known_error": "On oxides and halides with a U in our tests, it told rightly whether a magnet has a net moment or is an antiferromagnet in 158 of 184, missed measured ordered moments by 0.3 μB on average, and gave an order to 10 of 11 that really have none. Its competing phases and elements may have used any of our builds. Put on one zero, their energies agreed within 0.13 meV per atom in nine of ten, but about one magnetic run in fifty ended in another state."}, "notes": ["The moments are spins alone, and a site's is that within a sphere whose radius is about 0.4 of its atom's shortest bond.", "A label such as O2 counts that element's sites, in the structure's order.", "In our tests on ten oxides and oxychlorides of divalent Cu, the gap in r²SCAN with a U missed measured ones by 0.4 eV on average, and was from 1.0 too narrow to 0.4 too wide.", "Where Cu is beyond divalent, the gap and the moments can be false: r²SCAN with a U gave both to LaCuO₃, whose films are paramagnetic metals (Wang et al., arXiv:2504.07369, 2025)."], "caution": "Some of these results are doubtful; see the notes after them.", "values": {"magnetic_order": "antiferromagnetic", "kind_of_order_is_decided_in_this_method": true, "net_moment_μB_per_formula_unit": 0.0, "site_moments_μB": {"Cu": [0.68, -0.68], "Mn": [4.15, -4.15], "O2": [0.04, -0.04], "O3": [0.04, -0.04]}, "list_of_orders": [{"order": "the ground state's order (spins opposed in all of the Mn–Mn pairs at 3.27 Å, all of the Cu–Mn pairs at 3.42 Å, all at 3.71 Å and all at 4.20 Å)", "energy_meV_per_magnetic_atom": -28}, {"order": "Cu opposed to Mn (spins opposed in none of the Mn–Mn pairs at 3.27 Å, all of the Cu–Mn pairs at 3.42 Å, all at 3.71 Å and all at 4.20 Å)", "energy_meV_per_magnetic_atom": -26}, {"order": "spins opposed in none of the Mn–Mn pairs at 3.27 Å, all of the Cu–Mn pairs at 3.42 Å, all at 3.71 Å and none at 4.20 Å", "energy_meV_per_magnetic_atom": -23}, {"order": "parallel spins", "energy_meV_per_magnetic_atom": 0}]}, "structure": {"cell": {"a": 5.065, "b": 5.497, "c": 6.805, "alpha": 69.7, "beta": 86.51, "gamma": 69.07}, "sites": [["Cu", "1a", 0, 0, 0], ["Mn", "2i", 0.2721, 0.2431, 0.3106], ["As", "2i", 0.3706, 0.3483, 0.7782], ["O", "2i", 0.1569, 0.6762, 0.6589], ["O", "2i", 0.2331, 0.2071, 0.0075], ["O", "2i", 0.3067, 0.6474, 0.1643], ["O", "2i", 0.3997, 0.1522, 0.6283]], "relaxed_in": "r²SCAN+U (U = 3 eV on Cu and 1.7 eV on Mn)", "starting_structure": "a calculated one from the Open Quantum Materials Database"}, "ground_state": {"method": "r²SCAN+U", "program": "dft", "energy_above_hull_meV_per_atom": 0}, "notes_on_the_results": {"notes": ["By their coarse meshes of k-points, the list's energies can be several meV off.", "Spins are opposed in all of the Mn–Mn pairs at 3.26 Å and in all of the Cu–Mn pairs at 3.43 Å. The spins form alternating (001) layers, 2.0 to 2.4 Å apart.", "This is the lowest state found from 24 collinear starts. The list's distances and energies, per Cu or Mn atom, are from rougher runs with fewer k-points, on the structure relaxed from parallel spins. With the two compared states relaxed and with the full k-points, this state lies 29 meV per Cu or Mn atom below parallel spins. The list leaves out further states, from −23 up.", "The electrons with a U may settle in several states, and this is the lowest that a search found in this cell."]}}